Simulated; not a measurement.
{"formula": "NaHg2OsO4", "space_group": "I-4m2", "property": "band gap", "method": {"name": "HSE06, without phonons or spin–orbit coupling", "program": "dft", "known_error": "In our one test on a magnet of a 4d or 5d metal HSE06's gap was about 2 eV wider than the measured one, and in 44 magnetic insulators of 3d metals it missed by 0.7 eV on average."}, "notes": ["Whether the gap is direct is judged in the zone of the magnetic cell, which is twice as large as the crystal's primitive cell and folds its bands.", "Spin–orbit coupling, which is left out, may change this gap.", "An atomic sphere holds only a third to three quarters of a 4d or 5d ion's spin.", "The remaining notes are on the crystal's structure and ground state.", "The magnetic orders were compared without spin–orbit coupling, which is strong on Os, and can change which is lowest.", "r²SCAN+rVV10 can choose the wrong magnetic order, or give one to a crystal that really has none."], "caution": "Some of these results are doubtful; see the notes after them.", "structure": {"cell": {"a": 6.73, "c": 7.916}, "sites": [["Na", "2a", 0, 0, 0], ["Hg", "2b", 0, 0, 0.5], ["Hg", "2c", 0, 0.5, 0.25], ["Os", "2d", 0, 0.5, 0.75], ["O", "8i", 0.296, 0, 0.1153]], "relaxed_in": "r²SCAN+rVV10", "starting_structure": "a calculated one from the Alexandria database"}, "values": {"band_gap_eV": 1.44, "gap_type": "indirect", "least_direct_gap_eV": 1.48, "band_gap_with_spin_orbit_eV": null, "sizes_of_the_largest_moments_within_atomic_spheres_μB": {"Os": 0.33}}, "ground_state": {"method": "r²SCAN+rVV10", "program": "dft", "energy_above_hull_meV_per_atom": 168, "band_gap_eV": 0.22, "band_gap_with_spin_orbit_eV": 0.21, "magnetic_order": "antiferromagnetic"}, "notes_on_the_results": {"notes": ["HSE06 can hold up moments and open a false gap in a compound of a 4d or 5d metal that is really a metal, as many ruthenates and molybdates are.", "HSE06 with spin–orbit coupling isn't set up here for magnets. The change that the coupling makes in r²SCAN+rVV10 would leave a gap of 1.43 eV, but what it does to this partly filled shell there needn't hold in HSE06."]}, "run_times": {"this_property": ["HSE06 single point with band energies, 2 runs (16 atoms, 3×3×3 k-mesh, spin-polarised): 60 s (bands at 6 k-points) and 73 s (bands at 5 k-points) on 16 vCPUs (Intel Xeon)."]}}